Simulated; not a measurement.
{"formula": "MnFeAs", "space_group": "P4/nmm", "property": "vacancy", "of": {"defect": "As vacancy", "charge": 0}, "method": {"name": "r²SCAN supercell, relaxed in a fixed cell", "program": "dft", "known_error": "In 25 pure metals the vacancy's energy was 0.3 eV from the measured one on average and up to 1.1 eV off; no alloy or metallic compound was checked, and of magnetic compounds only two oxides, whose O vacancies were 0.3 and 0.9 eV too high."}, "notes": ["It is in a ferrimagnetic supercell of 48 atoms that repeats every 9.8 Å.", "In the compound the chemical potential of As is at most its element's, and wherever it is lower, the vacancy costs less by as much.", "The remaining notes are on the crystal's structure and ground state.", "r²SCAN puts the magnetic metals Cr, Fe and Co too low in energy beside many of their compounds, so one that has been made can seem unstable, most of all where that element is among its competing phases.", "A non-collinear magnetic order, of which none was calculated, may be lower.", "In square sheets of Fe in tetrahedra, r²SCAN gives moments that are too large, and often a gap. Real crystals with such sheets are mostly metals, with smaller moments or, as in FeSe and LiFeAs, no magnetic order.", "r²SCAN can give a metal moments that are too large, or that the real one lacks, and can choose the wrong order.", "r²SCAN's large moments on Mn made several metals' volumes over 5% too large in our tests."], "caution": "The crystal's structure or ground state is in some doubt; see the notes after the results.", "structure": {"origin_choice": 2, "cell": {"a": 3.693, "c": 6.435}, "sites": [["Mn", "2c", 0.25, 0.25, 0.3435], ["Fe", "2a", 0.75, 0.25, 0], ["As", "2c", 0.25, 0.25, 0.7325]], "relaxed_in": "r²SCAN", "starting_structure": "a calculated one from the Materials Project"}, "values": {"formation_energy_with_its_atom_put_in_its_element_eV": 2.08, "the_same_with_no_atom_moved_eV": 2.83, "element_as": "black As (space group Cmce, not its usual form)", "change_of_net_moment_muB": -1.1}, "ground_state": {"method": "r²SCAN", "program": "dft", "energy_above_hull_meV_per_atom": 4, "magnetic_order": "ferrimagnetic", "kind_of_order_is_decided_in_this_method": false}, "notes_on_the_results": {"notes": ["A magnetic order or a slight distortion makes its As atoms unlike, and this is the cheapest that was calculated.", "Relaxing moves the nearest atoms: 5 Mn by 0.03 to 0.47 Å inwards; 4 Fe by 0.05 Å inwards. The distances that shorten by 0.4 Å or more, to under 3.6 Å, are 4 Mn–Mn from 3.69 to 3.02 Å.", "A learned potential (PET-OMat) gave DFT its first guesses. It also pushed the atoms around this vacancy to look for other minima, and the lowest that it reached in that way led DFT to a higher form. From the undistorted crystal, DFT reached the same energy. Also relaxed: As from a pushed guess, 0.27 eV higher (its largest move is Mn's 2.18 Å and its shortest new contact is Mn–Mn at 2.62 Å); another As from a pushed guess, 0.27 eV higher (its largest move is Mn's 2.22 Å and its shortest new contact is Fe–Mn at 2.68 Å); another As from its first guess, 0.58 eV higher (its largest move is Mn's 0.21 Å). That comparison is only on the relaxation's coarser k-points.", "The remaining notes are on the crystal's structure and ground state.", "The magnetic order is undecided, since the lowest states are too close to rank with confidence.", "In its magnetic order, a distortion shifts atoms by up to 0.02 Å, which is averaged out in the structure that is given."]}, "run_times": {"this_property": ["The learned potential PET-OMat, relaxations of a supercell with a vacancy (47 atoms, 2 defect positions): 58 s on 16 vCPUs (Intel Xeon).", "r²SCAN relaxation in a fixed cell, 6 runs (3×3×3 k-mesh, spin-polarised): from 58 s (48 atoms, 5 steps) to 84 s (47 atoms, 6 steps) on 16 vCPUs (AMD EPYC), summing to 7.4 min.", "r²SCAN single point, 2 runs (6 atoms, spin-polarised): 10 s (216 k-points) and 36 s (1,536 k-points) on 4 vCPUs (AMD EPYC).", "r²SCAN single point, 3 runs (47 atoms, spin-polarised): from 38 s (3×3×3 k-mesh) to 2.2 min (192 k-points) on 16 vCPUs (AMD EPYC), summing to 3.5 min.", "Together these used 3.2 vCPU-hours.", "Its runs, timed or not, include those on the perfect crystal, but not any shared ones behind its element's energy."]}}